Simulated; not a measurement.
{"formula": "ZnAl2O4", "space_group": "Fd-3m", "property": "point defect", "of": {"defect": "interstitial Al"}, "method": {"name": "r²SCAN supercell at one k-point, searched from several starting structures in PBEsol, corrected for its size, and set against HSE06's band edges, with the energies of the states that are stable or nearly so from a larger supercell of 182 atoms", "program": "VASP 6.6.1, with our DFT code for the band edges and the permittivity, and pydefect 0.10.1 for the correction", "known_error": "This sort of defect wasn't checked systematically, but donors' levels deeper than 0.1 eV were 0.4 eV from measured ones on average, and anion vacancies' 0.6 eV; formation energies were 0.5 eV off for Schottky and Frenkel pairs, nearly all in halides, and a like calculation of neutral oxygen vacancies was 0.8 eV off; those tests had no larger supercell."}, "notes": ["Charges from +3 to +1 were calculated, in a supercell of 84 atoms whose images lie 9.9 Å apart. There, at one mean-value k-point, away from Γ, VASP relaxed eleven defect structures with PBEsol, and then, with r²SCAN, the best at each charge that the defect held. A relaxation stops, often at its first step in the second functional, once it is predicted to gain under 4 meV more in the first or 8 meV in the second, and that gain is counted. One that runs out of steps may have up to 50 meV left. The size correction (after Kumagai and Oba) uses a static permittivity of 8.6.", "The remaining notes are on the crystal's structure and ground state.", "The gap in r²SCAN is typically 20 to 30% too narrow, by our tests."], "caution": "Some of these results are doubtful; see the notes after them.", "values": {"host_band_gap_eV": 5.99, "stable_charges": null, "transition_levels": [{"charges": "+3/+2", "above_valence_band_eV": null, "below_conduction_band_eV": null}, {"charges": "+2/+1", "above_valence_band_eV": null, "below_conduction_band_eV": null}, {"charges": "+1/0", "above_valence_band_eV": 5.92, "below_conduction_band_eV": 0.07, "kind": "shallow donor"}], "formation_energy_with_fermi_level_at_valence_band_top_eV": {"+3": -4.7, "+2": null, "+1": 4.91, "0": 10.82}, "formation_energy_with_fermi_level_in_mid_gap_eV": 4.28, "growth_for_these_energies": {"favours_the_defect": "most", "chemical_potentials_from_elements_at_0_K_eV": {"Al": -2.67}, "in_equilibrium_with": ["elemental Zn", "solid Al₂O₃ from the Materials Project"]}, "opposite_growth": {"chemical_potentials_from_elements_at_0_K_eV": {"Al": -6.85}, "in_equilibrium_with": ["O₂ gas at 1000 K and 1 bar", "solid ZnO from the Materials Project"], "adds_to_formation_energy_eV": 4.18}, "unpaired_electrons": {"+3": 0, "+2": 1, "+1": 0}}, "structure": {"origin_choice": 2, "cell": {"a": 8.079}, "sites": [["Zn", "8a", 0.125, 0.125, 0.125], ["Al", "16d", 0.5, 0.5, 0.5], ["O", "32e", 0.2641, 0.2641, 0.2641]], "relaxed_in": "r²SCAN", "starting_structure": "a measured one from the Crystallography Open Database"}, "ground_state": {"method": "r²SCAN", "program": "our DFT code", "energy_above_hull_meV_per_atom": 0, "magnetic_order": "none"}, "notes_on_the_results": {"notes": ["Aligned by the mean electrostatic potential, HSE06's valence-band top lies 0.95 eV below r²SCAN's, and its conduction-band bottom 0.25 eV above r²SCAN's, whose gap is 4.79 eV with the supercell's settings. Unless it is said below, a deep level stays put while those edges move, so its depth changes by that edge's shift.", "With r²SCAN, VASP also relaxed the states that are stable or nearly so in a larger supercell, of 182 atoms whose images lie 12.8 Å apart, and corrected them likewise. That changed their energies by +0.16 eV at +3, −0.09 eV at +2 with the electron trapped and −0.18 eV at +1. The results include those changes, while the structures, the relaxation that follows a capture and any other state's energy are the first cell's. Counting from the valence-band top, the first cell alone gave (+3/+2) at 4.56 eV; (+2/+1) unsettled at 5.38 eV; (+1/0) shallow, about 0.069 eV from the conduction-band bottom by a hydrogen-like model. Not all of that is settled. A still larger cell might move (+3/+2) and the formation energy by up to as much again, either way.", "The charges' crossing (+3/+1) lies 4.80 eV above the valence-band top. The level (+1/0) is shallow: no supercell had that charge, and a hydrogen-like model with a calculated band mass of 0.37 free-electron masses binds it by roughly 0.069 eV.", "At a charge of +3, it has 5 O at 1.78 to 2.00 Å, and one Zn atom has moved 1.4 Å away from it. At a charge of +1, it has 4 O at 1.77 to 1.97 Å and 1 Zn at 2.13 Å. At a charge of +2 the defect has the localised electron. 31% of its orbital is on one Zn, with 17% on another Zn and 29% in all on three O nearby. The first Zn's 5 bonds to O, of 1.86 to 2.20 Å, lengthen by between 0.01 and 0.20 Å.", "From its element at 0 K, whatever else that would form, it costs 2.67 eV less.", "The following capture's numbers are only for information, and aren't settled, since the energy of one of its two charges isn't. At a charge of +2 the defect can capture a hole from the valence-band top, which frees 4.31 eV. The atoms then move, by 2.0 amu^½ Å in mass-weighted distance, and give 1.52 eV to phonons, so the emission peaks at 2.79 eV. Of that relaxation, 0.51 eV is the correction for the cell's size, mostly for the ions' polarisation beyond it. The motion and its forces are only those within the cell. By the forces that set off that motion, the phonons' mean energy is 77 meV, and so the Huang–Rhys factor is 20. That makes the band 0.81 eV wide at half its height in the cold, and 0.85 eV at 300 K. The two states' parabolas cross 1.3 eV up, which is the classical barrier to capture without light. Any error in HSE06's gap passes into these energies.", "No run was made at a charge of 0, so a deeper state there isn't ruled out. No run was made at a negative charge, since the search stops where PBEsol shows no level of the defect's own for more electrons, so such a state isn't ruled out.", "At a charge of +2 the electron is loosely trapped. In our tests such ones came out up to 1.1 eV deeper than in HSE06, so that charge's energy and levels aren't settled.", "These numbers aren't settled, and are only for information. The charges that came out stable are +3, +2, +1 and 0. With the Fermi level at the valence-band top, the formation energy came out at −0.39 eV at a charge of +2. A localised carrier's energy is from an orbital of the distorted cell without it, and moves with its band edge from r²SCAN to HSE06. Counted from the valence-band top, the runs put the level (+3/+2) at 4.31 eV and the level (+2/+1) at 5.30 eV.", "O₂ is taken as no richer than at 1000 K and 1 bar, and all else is at 0 K. With the Fermi level less than 1.57 eV above the valence-band top its energy is below zero, so it would form until it had pushed the Fermi level back.", "The size correction reaches 2.4 eV in the first supercell, so the energy at a charge of +3 is less sure. Only its likeliest places were calculated, so a lower one may have been missed. Only the nearest neighbours are listed, so longer bonds may be left out. HSE06 often makes so wide a gap too narrow, by a few tenths of an eV or, in the widest, by over 2 eV, so levels may lie further from one edge or both than is given, and one just inside the true gap may be missed. The edges' error also passes into the formation energies of charged states, and of those with a shallow or localised carrier."]}, "run_times": {"this_property": ["Our DFT code, r²SCAN single point (14 atoms, 4×4×4 k-mesh): 7 s on 4 vCPUs (Intel Xeon Platinum 8488C).", "Our DFT code, HSE06 single point (14 atoms, 4×4×4 k-mesh): 12 s on 16 vCPUs (AMD EPYC).", "Our DFT code, r²SCAN single point with band energies (14 atoms, 5×5×5 k-mesh, bands at 4 k-points): 7 s on 4 vCPUs (AMD EPYC).", "Our DFT code, r²SCAN DFPT Γ-point phonons, permittivity and Born charges with their ground state (14 atoms, 4×4×4 k-mesh, further k-points of its own for the field's response): 27 s on 4 vCPUs (Intel Xeon 6975P-C).", "pydefect, finite-size charge corrections, 22 runs: 2 to 4 s each on 4 vCPUs, summing to 53 s.", "Its runs, timed or not, include those on the perfect crystal, and any on an element, but not those behind its hull of competing phases."]}}